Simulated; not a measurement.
{"material": "amorphous Ta₀.₉La₀.₁O₂.₄ on Si", "family": "amorphous insulators on silicon, germanium and other cubic channels", "design": {"channel": "Si", "host": "Ta", "guest": "La", "share": 0.1, "nitrogen": 0}, "what": "one periodic stack of amorphous Ta₀.₉La₀.₁O₂.₄ and Si(001), with two interfaces", "formula": "La3Ta27O88Si88", "method": "A stack is periodic, with two abrupt interfaces on Si(001), and has no native oxide, interlayer, hydrogen or fixed charge. The insulator has just enough extra anions to take the electrons of the faces' cut bonds. The insulator was melted and quenched between the faces by the learned potential PET-MAD, with every mass set to 25 u, under restraints that keep the channel whole, its back bonds free of anions, the anions apart and the film unpolarised. Then r²SCAN relaxed it for up to about eight steps at one k-point, with the channel's inner planes held, and lined up the two sides by the potentials at their atoms. The insulator's edges are medians over 6 cells of the glass alone, which PET-MAD quenched and r²SCAN relaxed. They are from PBE0 with 1/ε∞ of exact exchange, in one snapshot of PET-MAD's zero-point and 300 K vibrations. The channel's edges are HSE06's at r²SCAN's lattice, with the valence edge raised as spin–orbit coupling raises r²SCAN's. The code is our DFT code, but for the channel's lattice and spin–orbit shift and the glass's ε∞, which are VASP's.", "check_against_measurements": {"summary": "This method failed its check, against internal photoemission from one group on 12 channels and photoemission from seven groups on silicon. Between channels, a change in the insulator's conduction edge over the channel's valence edge was 0.68 eV off (root mean square), where 0.5 was allowed and predicting no change gives 0.70. A change of insulator was 0.69 eV off for electrons, against 0.64, and 0.87 for holes, against 0.92. Without silica, both were about twice as far off as predicting no change. Against internal photoemission, the conduction edges of insulators other than silica lay 0.5 eV too low on silicon, on average, and 0.5 eV too high on germanium. Barriers for holes were 0.7 eV too high on average, and Al₂O₃'s and HfO₂'s on silicon 0.9 to 2.3 eV too high. Nine of the alloy channels weren't compared, SiGe among them. The channel's gap, which the barrier for electrons subtracts, is unchecked, as are the density, the permittivity and the bonds.", "properties": {}}, "caveats": ["The potential feels no long-range field, and it sets where the ions near the interface end up, and so the interface's dipole. Melting eight pairs again in r²SCAN moved their mean barriers by up to 0.7 eV, and the standard errors leave that out.", "A stack has a gap if r²SCAN gives it over 0.3 eV at its one k-point. The others are averaged in, and the mean is unsound if they are the majority.", "By our own rule, a cell is partly crystallised if its cations' strongest Bragg peak is over half a perfect crystal's. Glassy ones have 0.15 to 0.4 of it, and some lie between.", "The hybrid's gaps of these glasses can miss those of real films by about 2 eV either way. Silica's is 9.9 eV against a measured 8.9 (Afanas'ev and Stesmans, 2000)."], "against_photoemission": "This very pair wasn't compared. In the check's Ta₂O₅ on Si, the barrier for holes is 0.53 eV above one group's measured value. This design may miss by another amount.", "this_stack": {"electron_barrier_ev": 0.847, "hole_barrier_ev": 3.612, "r2scan_gap_at_one_k_point_ev": 1.043}, "mean_of_all_stacks": {"electron_barrier_ev": 0.774, "hole_barrier_ev": 3.682, "percent_with_a_gap": 90.0}, "partly_crystallised": false, "strongest_bragg_peak_of_the_cations": 0.299, "mean_atom_of_the_channel_faces": {"bonds_to_insulator_anions": 2.0, "bonds_to_insulator_cations": 0.0, "bonds_along_the_face": 0.0, "share_with_under_four_bonds": 0.0}, "largest_force_left_ev_angstrom": 0.076, "quench_ps": 13.8, "structure_from_learned_potential": {"lattice_angstrom": [[10.88, 0.0, 0.0], [0.0, 10.88, 0.0], [0.0, 0.0, 30.784]], "sites_fractional": [["Si", 0.9691, 0.978, 0.4406], ["Si", 0.2679, 0.2699, 0.4426], ["Si", 0.9703, 0.4808, 0.4442], ["Si", 0.2665, 0.7723, 0.4496], ["Si", 0.4772, 0.9733, 0.4385], ["Si", 0.7632, 0.2728, 0.4437], ["Si", 0.4782, 0.4731, 0.4467], ["Si", 0.77, 0.7673, 0.4378], ["Si", 0.121, 0.3772, 0.4006], ["Si", 0.3713, 0.1242, 0.3981], ["Si", 0.1246, 0.8736, 0.401], ["Si", 0.3703, 0.6234, 0.4038], ["Si", 0.6202, 0.3754, 0.399], ["Si", 0.8659, 0.125, 0.3988], ["Si", 0.6224, 0.8709, 0.3958], ["Si", 0.8736, 0.6203, 0.3959], ["Si", 0.9999, 0.248, 0.3552], ["Si", 0.2458, 0.999, 0.3544], ["Si", 0.0025, 0.7485, 0.3543], ["Si", 0.2473, 0.5018, 0.3558], ["Si", 0.4998, 0.2474, 0.3541], ["Si", 0.7459, 0.0005, 0.3531], ["Si", 0.4955, 0.7421, 0.3547], ["Si", 0.7448, 0.4986, 0.3532], ["Si", 0.125, 0.125, 0.3092], ["Si", 0.375, 0.375, 0.3092], ["Si", 0.125, 0.625, 0.3092], ["Si", 0.375, 0.875, 0.3092], ["Si", 0.625, 0.125, 0.3092], ["Si", 0.875, 0.375, 0.3092], ["Si", 0.625, 0.625, 0.3092], ["Si", 0.875, 0.875, 0.3092], ["Si", 0.0, 0.0, 0.2651], ["Si", 0.25, 0.25, 0.2651], ["Si", 0.0, 0.5, 0.2651], ["Si", 0.25, 0.75, 0.2651], ["Si", 0.5, 0.0, 0.2651], ["Si", 0.75, 0.25, 0.2651], ["Si", 0.5, 0.5, 0.2651], ["Si", 0.75, 0.75, 0.2651], ["Si", 0.125, 0.375, 0.2209], ["Si", 0.375, 0.125, 0.2209], ["Si", 0.125, 0.875, 0.2209], ["Si", 0.375, 0.625, 0.2209], ["Si", 0.625, 0.375, 0.2209], ["Si", 0.875, 0.125, 0.2209], ["Si", 0.625, 0.875, 0.2209], ["Si", 0.875, 0.625, 0.2209], ["Si", 0.0, 0.25, 0.1767], ["Si", 0.25, 0.0, 0.1767], ["Si", 0.0, 0.75, 0.1767], ["Si", 0.25, 0.5, 0.1767], ["Si", 0.5, 0.25, 0.1767], ["Si", 0.75, 0.0, 0.1767], ["Si", 0.5, 0.75, 0.1767], ["Si", 0.75, 0.5, 0.1767], ["Si", 0.125, 0.125, 0.1325], ["Si", 0.375, 0.375, 0.1325], ["Si", 0.125, 0.625, 0.1325], ["Si", 0.375, 0.875, 0.1325], ["Si", 0.625, 0.125, 0.1325], ["Si", 0.875, 0.375, 0.1325], ["Si", 0.625, 0.625, 0.1325], ["Si", 0.875, 0.875, 0.1325], ["Si", 0.9934, 0.0048, 0.0877], ["Si", 0.2534, 0.2489, 0.0899], ["Si", 0.994, 0.5049, 0.0886], ["Si", 0.2463, 0.7549, 0.0892], ["Si", 0.4981, 0.0071, 0.0871], ["Si", 0.7444, 0.2549, 0.085], ["Si", 0.5023, 0.4991, 0.0887], ["Si", 0.7562, 0.7465, 0.09], ["Si", 0.1206, 0.3732, 0.0507], ["Si", 0.3836, 0.1435, 0.0409], ["Si", 0.1244, 0.8818, 0.0449], ["Si", 0.3731, 0.627, 0.0488], ["Si", 0.6284, 0.3901, 0.0382], ["Si", 0.8669, 0.1281, 0.0406], ["Si", 0.6328, 0.8767, 0.05], ["Si", 0.8788, 0.6309, 0.0411], ["Si", 0.0185, 0.2417, 0.0031], ["Si", 0.2256, 0.0381, 0.0062], ["Si", 0.9895, 0.774, 0.9977], ["Si", 0.2498, 0.4916, 0.0093], ["Si", 0.4719, 0.3082, 0.9929], ["Si", 0.7666, 0.9686, 0.0], ["Si", 0.5196, 0.7387, 0.0102], ["Si", 0.7302, 0.5438, 0.9931], ["O", 0.1613, 0.5537, 0.9744], ["Ta", 0.3573, 0.8674, 0.9256], ["O", 0.2285, 0.2145, 0.5671], ["O", 0.9871, 0.1348, 0.571], ["O", 0.203, 0.2014, 0.4835], ["O", 0.3864, 0.3521, 0.6202], ["O", 0.2776, 0.8577, 0.6457], ["O", 0.7059, 0.9797, 0.9517], ["O", 0.4458, 0.0705, 0.8292], ["O", 0.3322, 0.8602, 0.7307], ["O", 0.4474, 0.0498, 0.5572], ["O", 0.2396, 0.1733, 0.7974], ["Ta", 0.2801, 0.7652, 0.7772], ["Ta", 0.278, 0.1083, 0.8542], ["O", 0.7944, 0.7571, 0.9023], ["O", 0.6962, 0.978, 0.8566], ["O", 0.3395, 0.2263, 0.8911], ["O", 0.7817, 0.5287, 0.9435], ["Ta", 0.5365, 0.9094, 0.8326], ["Ta", 0.6409, 0.8532, 0.7206], ["O", 0.6056, 0.9237, 0.7743], ["Ta", 0.4513, 0.5098, 0.6222], ["O", 0.7129, 0.0599, 0.5621], ["O", 0.7721, 0.9998, 0.7171], ["O", 0.121, 0.6848, 0.7854], ["O", 0.5492, 0.7098, 0.7298], ["Ta", 0.8453, 0.2664, 0.7907], ["Ta", 0.3598, 0.9723, 0.6824], ["La", 0.3459, 0.828, 0.5544], ["O", 0.769, 0.1474, 0.6371], ["O", 0.9181, 0.9527, 0.6475], ["O", 0.3748, 0.3669, 0.4598], ["Ta", 0.0254, 0.8192, 0.8217], ["O", 0.4861, 0.5549, 0.8931], ["O", 0.5704, 0.4786, 0.7752], ["O", 0.5687, 0.5227, 0.5809], ["O", 0.1111, 0.7078, 0.5959], ["O", 0.9808, 0.3025, 0.9557], ["O", 0.8699, 0.3722, 0.4572], ["Ta", 0.4573, 0.5565, 0.7377], ["O", 0.4587, 0.3843, 0.8409], ["O", 0.2469, 0.4746, 0.8983], ["O", 0.1899, 0.9719, 0.5449], ["O", 0.7164, 0.7061, 0.4815], ["La", 0.9703, 0.7127, 0.5324], ["O", 0.7869, 0.7774, 0.7006], ["O", 0.2792, 0.9849, 0.9616], ["O", 0.7908, 0.6188, 0.557], ["O", 0.937, 0.8458, 0.7667], ["O", 0.8897, 0.8925, 0.5629], ["Ta", 0.546, 0.5651, 0.8356], ["Ta", 0.3835, 0.1945, 0.5881], ["O", 0.5204, 0.266, 0.5545], ["Ta", 0.1178, 0.1119, 0.5291], ["O", 0.1126, 0.1675, 0.8754], ["O", 0.5441, 0.7581, 0.5481], ["Ta", 0.7343, 0.1574, 0.6955], ["Ta", 0.138, 0.6172, 0.9148], ["O", 0.1138, 0.7267, 0.8669], ["O", 0.0326, 0.7301, 0.9498], ["O", 0.5013, 0.8928, 0.8939], ["O", 0.9903, 0.1662, 0.7846], ["Ta", 0.1827, 0.4552, 0.7201], ["O", 0.3529, 0.4041, 0.7342], ["Ta", 0.9399, 0.8777, 0.7048], ["Ta", 0.5969, 0.1292, 0.5273], ["O", 0.1206, 0.1368, 0.9906], ["Ta", 0.1854, 0.6959, 0.6474], ["Ta", 0.0012, 0.5463, 0.7833], ["O", 0.0118, 0.0434, 0.4856], ["Ta", 0.1326, 0.1415, 0.7475], ["O", 0.5446, 0.5226, 0.4906], ["O", 0.3838, 0.8369, 0.8185], ["O", 0.2934, 0.092, 0.7208], ["O", 0.1654, 0.9034, 0.7983], ["O", 0.2891, 0.7141, 0.9224], ["O", 0.8834, 0.8784, 0.9873], ["O", 0.5324, 0.9327, 0.6811], ["O", 0.8357, 0.2651, 0.726], ["O", 0.943, 0.9188, 0.8615], ["O", 0.6997, 0.2241, 0.4887], ["Ta", 0.6385, 0.6271, 0.5312], ["O", 0.0119, 0.554, 0.4863], ["O", 0.9909, 0.5222, 0.8948], ["O", 0.454, 0.8247, 0.9752], ["O", 0.3775, 0.8761, 0.4607], ["O", 0.5145, 0.5214, 0.678], ["O", 0.3487, 0.3974, 0.9855], ["O", 0.8766, 0.2836, 0.8558], ["O", 0.7103, 0.5167, 0.8548], ["O", 0.1372, 0.4441, 0.7854], ["O", 0.6887, 0.2111, 0.7961], ["Ta", 0.9713, 0.2223, 0.9002], ["O", 0.018, 0.5409, 0.7237], ["O", 0.5508, 0.0291, 0.4797], ["O", 0.8785, 0.8628, 0.4566], ["O", 0.065, 0.7659, 0.686], ["O", 0.5121, 0.3163, 0.9417], ["O", 0.2621, 0.9575, 0.8807], ["O", 0.2213, 0.7387, 0.4982], ["O", 0.3943, 0.6181, 0.7963], ["O", 0.3484, 0.6462, 0.6143], ["O", 0.914, 0.6577, 0.8272], ["La", 0.4817, 0.2424, 0.776], ["O", 0.5921, 0.7304, 0.8329], ["O", 0.2863, 0.6292, 0.7259], ["Ta", 0.7993, 0.9343, 0.8997], ["Ta", 0.4008, 0.3955, 0.8985], ["O", 0.0514, 0.0167, 0.7171], ["O", 0.6159, 0.641, 0.9885], ["O", 0.5744, 0.194, 0.7087], ["O", 0.3709, 0.0968, 0.6383], ["Ta", 0.8333, 0.5934, 0.8871], ["O", 0.1282, 0.2883, 0.7147], ["Ta", 0.8666, 0.0296, 0.595], ["O", 0.8651, 0.4378, 0.7893], ["O", 0.8921, 0.0838, 0.9172], ["O", 0.1852, 0.5204, 0.6623]]}, "structure_after_r2scan": {"lattice_angstrom": [[10.88, 0.0, 0.0], [0.0, 10.88, 0.0], [0.0, 0.0, 30.784]], "sites_fractional": [["Si", 0.9692, 0.9766, 0.4389], ["Si", 0.2694, 0.2678, 0.4413], ["Si", 0.9722, 0.48, 0.4417], ["Si", 0.2681, 0.7723, 0.447], ["Si", 0.4806, 0.9723, 0.4368], ["Si", 0.7658, 0.2723, 0.4422], ["Si", 0.4784, 0.4717, 0.4455], ["Si", 0.77, 0.766, 0.4354], ["Si", 0.1227, 0.3754, 0.3998], ["Si", 0.3735, 0.1235, 0.3975], ["Si", 0.1255, 0.8741, 0.4], ["Si", 0.3713, 0.6222, 0.4031], ["Si", 0.6211, 0.3749, 0.3987], ["Si", 0.8661, 0.1241, 0.3979], ["Si", 0.6236, 0.8705, 0.3941], ["Si", 0.8744, 0.6195, 0.3946], ["Si", 0.0002, 0.2477, 0.3546], ["Si", 0.2471, 0.9993, 0.3537], ["Si", 0.0026, 0.7488, 0.3535], ["Si", 0.2478, 0.501, 0.3551], ["Si", 0.5007, 0.2477, 0.3535], ["Si", 0.7465, 0.0007, 0.3521], ["Si", 0.4953, 0.7415, 0.3539], ["Si", 0.7448, 0.4979, 0.3526], ["Si", 0.125, 0.125, 0.3092], ["Si", 0.375, 0.375, 0.3092], ["Si", 0.125, 0.625, 0.3092], ["Si", 0.375, 0.875, 0.3092], ["Si", 0.625, 0.125, 0.3092], ["Si", 0.875, 0.375, 0.3092], ["Si", 0.625, 0.625, 0.3092], ["Si", 0.875, 0.875, 0.3092], ["Si", 0.0, 0.0, 0.2651], ["Si", 0.25, 0.25, 0.2651], ["Si", 0.0, 0.5, 0.2651], ["Si", 0.25, 0.75, 0.2651], ["Si", 0.5, 0.0, 0.2651], ["Si", 0.75, 0.25, 0.2651], ["Si", 0.5, 0.5, 0.2651], ["Si", 0.75, 0.75, 0.2651], ["Si", 0.125, 0.375, 0.2209], ["Si", 0.375, 0.125, 0.2209], ["Si", 0.125, 0.875, 0.2209], ["Si", 0.375, 0.625, 0.2209], ["Si", 0.625, 0.375, 0.2209], ["Si", 0.875, 0.125, 0.2209], ["Si", 0.625, 0.875, 0.2209], ["Si", 0.875, 0.625, 0.2209], ["Si", 0.0, 0.25, 0.1767], ["Si", 0.25, 0.0, 0.1767], ["Si", 0.0, 0.75, 0.1767], ["Si", 0.25, 0.5, 0.1767], ["Si", 0.5, 0.25, 0.1767], ["Si", 0.75, 0.0, 0.1767], ["Si", 0.5, 0.75, 0.1767], ["Si", 0.75, 0.5, 0.1767], ["Si", 0.125, 0.125, 0.1325], ["Si", 0.375, 0.375, 0.1325], ["Si", 0.125, 0.625, 0.1325], ["Si", 0.375, 0.875, 0.1325], ["Si", 0.625, 0.125, 0.1325], ["Si", 0.875, 0.375, 0.1325], ["Si", 0.625, 0.625, 0.1325], ["Si", 0.875, 0.875, 0.1325], ["Si", 0.9958, 0.0016, 0.0873], ["Si", 0.2553, 0.2465, 0.0895], ["Si", 0.9969, 0.502, 0.0883], ["Si", 0.2481, 0.7526, 0.0888], ["Si", 0.5, 0.0056, 0.087], ["Si", 0.7466, 0.2523, 0.0849], ["Si", 0.5035, 0.4978, 0.0886], ["Si", 0.7574, 0.7454, 0.0898], ["Si", 0.1237, 0.3704, 0.0496], ["Si", 0.3841, 0.1388, 0.0396], ["Si", 0.1251, 0.8772, 0.0436], ["Si", 0.3751, 0.6245, 0.048], ["Si", 0.6293, 0.3866, 0.038], ["Si", 0.8695, 0.1251, 0.04], ["Si", 0.6339, 0.8748, 0.0493], ["Si", 0.8802, 0.6279, 0.0408], ["Si", 0.0229, 0.2365, 0.0024], ["Si", 0.2272, 0.0319, 0.0049], ["Si", 0.9889, 0.7692, 0.9967], ["Si", 0.2549, 0.4871, 0.0083], ["Si", 0.4742, 0.3031, 0.9931], ["Si", 0.7697, 0.9654, 0.9997], ["Si", 0.5234, 0.7343, 0.0098], ["Si", 0.7312, 0.5407, 0.9937], ["O", 0.1641, 0.548, 0.9736], ["Ta", 0.3596, 0.8588, 0.9254], ["O", 0.2299, 0.2098, 0.566], ["O", 0.9874, 0.135, 0.5702], ["O", 0.2054, 0.1976, 0.4822], ["O", 0.3878, 0.3507, 0.6172], ["O", 0.2814, 0.8527, 0.6407], ["O", 0.707, 0.9804, 0.9515], ["O", 0.4576, 0.0657, 0.8294], ["O", 0.3242, 0.8484, 0.7259], ["O", 0.4459, 0.0481, 0.5532], ["O", 0.2515, 0.1623, 0.7951], ["Ta", 0.2835, 0.7609, 0.7755], ["Ta", 0.2859, 0.1009, 0.853], ["O", 0.7957, 0.7495, 0.9016], ["O", 0.7029, 0.9729, 0.8586], ["O", 0.3453, 0.2178, 0.8908], ["O", 0.7844, 0.5217, 0.9437], ["Ta", 0.5465, 0.9033, 0.833], ["Ta", 0.6482, 0.8453, 0.721], ["O", 0.6255, 0.914, 0.7756], ["Ta", 0.455, 0.507, 0.6207], ["O", 0.7122, 0.0569, 0.5626], ["O", 0.7775, 0.9941, 0.7151], ["O", 0.1265, 0.6769, 0.7852], ["O", 0.5525, 0.7044, 0.7305], ["Ta", 0.8559, 0.2532, 0.7913], ["Ta", 0.3643, 0.9633, 0.6792], ["La", 0.3514, 0.8307, 0.5497], ["O", 0.7783, 0.148, 0.6377], ["O", 0.9188, 0.9447, 0.6454], ["O", 0.3752, 0.3656, 0.4587], ["Ta", 0.0272, 0.8109, 0.821], ["O", 0.4874, 0.548, 0.8937], ["O", 0.5737, 0.4715, 0.7754], ["O", 0.5747, 0.5219, 0.5805], ["O", 0.1084, 0.6995, 0.5934], ["O", 0.9856, 0.2961, 0.9545], ["O", 0.872, 0.372, 0.4556], ["Ta", 0.4618, 0.5492, 0.7375], ["O", 0.4625, 0.3778, 0.8418], ["O", 0.2485, 0.4662, 0.8978], ["O", 0.1877, 0.9684, 0.5426], ["O", 0.7119, 0.7041, 0.4782], ["La", 0.9745, 0.7117, 0.5289], ["O", 0.792, 0.7698, 0.6997], ["O", 0.2766, 0.977, 0.9595], ["O", 0.796, 0.6191, 0.5529], ["O", 0.9447, 0.8402, 0.7646], ["O", 0.8941, 0.8944, 0.5601], ["Ta", 0.5462, 0.5579, 0.8361], ["Ta", 0.3856, 0.1913, 0.5864], ["O", 0.5225, 0.2615, 0.553], ["Ta", 0.1172, 0.1101, 0.5276], ["O", 0.1207, 0.1574, 0.8732], ["O", 0.548, 0.757, 0.5464], ["Ta", 0.7432, 0.1548, 0.6959], ["Ta", 0.1394, 0.6088, 0.9145], ["O", 0.1152, 0.7193, 0.8663], ["O", 0.0315, 0.7208, 0.9489], ["O", 0.5031, 0.8818, 0.8928], ["O", 0.0019, 0.1558, 0.7843], ["Ta", 0.1878, 0.4497, 0.7199], ["O", 0.3585, 0.3963, 0.7329], ["Ta", 0.9436, 0.8722, 0.7028], ["Ta", 0.6009, 0.1266, 0.5255], ["O", 0.1239, 0.1318, 0.9885], ["Ta", 0.1872, 0.6911, 0.6437], ["Ta", 0.0072, 0.5387, 0.784], ["O", 0.0104, 0.0428, 0.4841], ["Ta", 0.1409, 0.1333, 0.7456], ["O", 0.5441, 0.5196, 0.4899], ["O", 0.3966, 0.8395, 0.8111], ["O", 0.2983, 0.0821, 0.7176], ["O", 0.1697, 0.8953, 0.797], ["O", 0.2904, 0.7064, 0.9208], ["O", 0.8829, 0.8728, 0.9837], ["O", 0.5357, 0.9234, 0.682], ["O", 0.8497, 0.2581, 0.7261], ["O", 0.9441, 0.9102, 0.8601], ["O", 0.7047, 0.222, 0.4877], ["Ta", 0.6412, 0.6253, 0.5292], ["O", 0.0148, 0.5539, 0.4839], ["O", 0.993, 0.5145, 0.8921], ["O", 0.4559, 0.8196, 0.9746], ["O", 0.3802, 0.8753, 0.4591], ["O", 0.5145, 0.5193, 0.6772], ["O", 0.3536, 0.3959, 0.9821], ["O", 0.881, 0.2629, 0.8562], ["O", 0.7133, 0.5104, 0.8542], ["O", 0.146, 0.438, 0.7845], ["O", 0.6985, 0.1982, 0.7936], ["Ta", 0.9806, 0.2085, 0.9005], ["O", 0.0209, 0.534, 0.7244], ["O", 0.5581, 0.0254, 0.4777], ["O", 0.8795, 0.8601, 0.4549], ["O", 0.0691, 0.7621, 0.6833], ["O", 0.5175, 0.3064, 0.9418], ["O", 0.2707, 0.9485, 0.8778], ["O", 0.2229, 0.7389, 0.4959], ["O", 0.3992, 0.612, 0.7969], ["O", 0.3484, 0.6399, 0.6115], ["O", 0.9158, 0.6536, 0.8255], ["La", 0.4903, 0.2382, 0.7762], ["O", 0.5939, 0.7237, 0.8338], ["O", 0.2908, 0.618, 0.7271], ["Ta", 0.8053, 0.9262, 0.9017], ["Ta", 0.4034, 0.3875, 0.9001], ["O", 0.0551, 0.0129, 0.7143], ["O", 0.6195, 0.6396, 0.9864], ["O", 0.583, 0.1939, 0.7086], ["O", 0.3818, 0.0901, 0.6362], ["Ta", 0.8342, 0.5852, 0.8879], ["O", 0.1354, 0.2815, 0.7137], ["Ta", 0.8685, 0.0278, 0.5936], ["O", 0.8761, 0.4244, 0.7908], ["O", 0.9078, 0.0685, 0.9192], ["O", 0.1857, 0.5185, 0.6621]]}, "definitions": "The barrier for holes is the channel's valence edge less the insulator's, and that for electrons is the insulator's conduction edge less the channel's. By our own rule, the glass's valence edge passes over one filled level for every 20 anions, which in oxides usually puts it 0.2 to 0.7 eV under the highest, and with nitrogen can put it further. Its conduction edge passes over up to as many empty levels that are spread over fewer than ten atoms.", "run_times": ["r²SCAN and HSE06 on the channel's crystal in our DFT code (8 atoms): 26 s on 16 vCPUs (Intel Xeon).", "melt, quench and vibrations of the glass with PET-MAD, 6 runs (102 atoms): 1,970 to 2,643 s each on 4 vCPUs (AMD EPYC).", "r²SCAN relaxation of the glass in our DFT code, 6 runs (102 atoms): 142 to 890 s each on 16 vCPUs (AMD EPYC, Intel Xeon).", "levels of the glass in our DFT code, once with HSE06 and twice with dielectric-dependent PBE0, 6 runs (102 atoms): 246 to 553 s each on 16 vCPUs (AMD EPYC).", "melt and quench of the insulator on the channel with PET-MAD, 10 runs (206 atoms): 891 to 1,404 s each on 16 vCPUs (AMD EPYC).", "r²SCAN relaxation of the stack in our DFT code, 10 runs (206 atoms): 92 to 307 s each on 16 vCPUs (AMD EPYC, Intel Xeon)."]}